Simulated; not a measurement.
{"formula": "Sc5AgIn4", "space_group": "P4/mmm", "property": "magnetic ground state among collinear orders", "method": {"name": "r²SCAN", "program": "dft", "known_error": "On metals with no moment on V to Ni or in an f shell in our tests, it told rightly whether a magnet has a net moment or is an antiferromagnet in 4 of 7, gave moments to 7 of 18 that have no magnetic order, and made weak magnets' moments several times too large. Its competing phases and elements may have used any of our builds. Put on one zero, their energies agreed within 0.13 meV per atom in nine of ten, but about one magnetic run in fifty ended in another state."}, "notes": ["The moments are spins alone, and a site's is that within a sphere whose radius is about 0.4 of its atom's shortest bond.", "A label such as Sc1 counts that element's sites, in the structure's order.", "The polarisation is averaged over about 0.1 eV.", "r²SCAN can give a metal moments that are too large, or that the real one lacks, and can choose the wrong order."], "caution": "Some of these results are doubtful; see the notes after them.", "structure": {"cell": {"a": 3.283, "c": 20.307}, "sites": [["Sc", "1a", 0, 0, 0], ["Sc", "2g", 0, 0, 0.2069], ["Sc", "2g", 0, 0, 0.4113], ["Ag", "1d", 0.5, 0.5, 0.5], ["In", "2h", 0.5, 0.5, 0.1037], ["In", "2h", 0.5, 0.5, 0.3104]], "relaxed_in": "r²SCAN", "starting_structure": "a calculated one from the Alexandria database"}, "values": {"magnetic_order": "ferrimagnetic", "kind_of_order_is_decided_in_this_method": false, "net_moment_μB_per_formula_unit": 0.15, "magnetisation_T": 0.008, "site_moments_μB": {"Sc1": 0.36, "Sc2": -0.37, "Sc3": 0.22}, "spin_polarisation_at_fermi_level_percent": 4, "list_of_orders": [{"order": "the ground state's order (spins opposed in none of the Sc3–Sc3 pairs at 3.63 Å, all of the Sc2–Sc3 pairs at 4.20 Å and all of the Sc1–Sc2 pairs at 4.24 Å)", "energy_meV_per_magnetic_atom": -6.0}, {"order": "spins opposed in all of the Sc3–Sc3 pairs at 3.63 Å, all of the Sc2–Sc3 pairs at 4.20 Å and half of the Sc1–Sc2 pairs at 4.24 Å", "energy_meV_per_magnetic_atom": -4.9}, {"order": "spins opposed in all of the Sc3–Sc3 pairs at 3.63 Å, all of the Sc2–Sc3 pairs at 4.20 Å and all of the Sc1–Sc2 pairs at 4.24 Å", "energy_meV_per_magnetic_atom": -4.3}, {"order": "parallel spins", "energy_meV_per_magnetic_atom": 0}]}, "ground_state": {"method": "r²SCAN", "program": "dft", "energy_above_hull_meV_per_atom": 17}, "notes_on_the_results": {"notes": ["By their coarse meshes of k-points, the list's energies can be several meV off.", "The magnetic order is undecided, since the lowest states are too close to rank with confidence. One of them has a net moment of 1.3 μB per formula unit, and the values are for another. Spins are parallel out to 3.60 Å, and opposed in all of the Sc2–Sc3 pairs at 4.15 Å and in all of the Sc1–Sc2 pairs at 4.20 Å.", "This is the lowest state found from 31 collinear starts. The list's distances and energies, per Sc, are from rougher runs with fewer k-points, on the structure relaxed from parallel spins. With the two compared states relaxed and with the full k-points, this state lies 5.6 meV per Sc below parallel spins. The list leaves out further states, from −4.2 up."]}}